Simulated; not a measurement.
{"formula": "CrMnFeAs", "space_group": "F-43m", "property": "orbital make-up of the electronic states", "method": {"name": "r²SCAN, with Löwdin's projections of the states", "program": "our DFT code", "known_error": "In our tests on 61 crystals, our DFT code and VASP agreed within 0.05 eV on a centre and 1 point on a share nine times in ten, but another choice of orbitals often changes a share by 10 to 60% of itself, and typically moves a centre by 0.1 eV, or by 0.3 for an early metal's d and 0.7 for a metal's p."}, "notes": ["Our DFT code projects the states on free atoms' orbitals, made orthogonal by Löwdin's method, and our own script averages over energy, so counts and shares are approximate.", "A shell's centre is the mean energy of the middle 80% of its filled states, over all its element's atoms, and its marks are the means around their 10% and 90% points. Its count includes its share of the bonds, so a formally empty shell has one too.", "Energies are from the Fermi level, and states are counted down to −12 eV, or −17 for Cr 3d, As 4s and As 4p. A shell may have gaps between its marks, so its centre is a mean and needn't be a level. Weight in a distant band can pull a mark far out, and the centre too.", "Densities of states are of both spins, and are converged to about 5%, except beside narrow peaks and in dips. Those at the Fermi level are averaged over about 0.1 eV, so beside a steep edge they take in its tail.", "The rest of the states lies in shells that aren't named, such as most elements' outer s, or in no orbital, as between the atoms. Most metals' empty p shells aren't projected on, so their neighbours' counts and shares take in part of that weight.", "The remaining notes are on the crystal's structure and ground state.", "r²SCAN puts the magnetic metals Cr, Fe and Co too low in energy beside many of their compounds, so one that has been made can seem unstable, most of all where that element is among its competing phases.", "r²SCAN can give a metal moments that are too large, or that the real one lacks, and can choose the wrong order."], "values": {"filled_shells": {"Cr 3d": {"electrons_per_atom": 5.2, "centre_eV": -2.92, "lower_mark_eV": -5.8, "upper_mark_eV": -1.1}, "Mn 3d": {"electrons_per_atom": 5.7, "centre_eV": -2.91, "lower_mark_eV": -4.8, "upper_mark_eV": -1.4}, "Fe 3d": {"electrons_per_atom": 7.0, "centre_eV": -1.96, "lower_mark_eV": -4.3, "upper_mark_eV": -0.8}, "As 4s": {"electrons_per_atom": 1.6, "centre_eV": -13.07, "lower_mark_eV": -13.8, "upper_mark_eV": -8.0}, "As 4p": {"electrons_per_atom": 3.8, "centre_eV": -5.64, "lower_mark_eV": -7.5, "upper_mark_eV": -2.4}}, "states_at_the_fermi_level_per_eV_per_atom": 0.28, "mean_states_per_eV_per_atom_in_ranges_from_the_fermi_level": {"−1.5 to 0 eV": 0.89, "−0.3 to 0 eV": 0.15, "0 to 0.3 eV": 0.45, "0 to 1.5 eV": 0.8}, "shares_at_the_fermi_level_percent": {"Fe 3d": 49, "Cr 3d": 33, "As 4p": 5, "As 4s": 2, "Mn 3d": 2, "the rest": 9}, "states_at_the_fermi_level_per_eV_per_atom_of_its_element": {"Cr 3d": 0.37, "Mn 3d": 0.026, "Fe 3d": 0.55, "As 4s": 0.028, "As 4p": 0.058}}, "structure": {"cell": {"a": 5.883}, "sites": [["Cr", "4a", 0, 0, 0], ["Mn", "4c", 0.25, 0.25, 0.25], ["Fe", "4b", 0.5, 0.5, 0.5], ["As", "4d", 0.75, 0.75, 0.75]], "relaxed_in": "r²SCAN", "starting_structure": "a calculated one from the Open Quantum Materials Database"}, "ground_state": {"method": "r²SCAN", "program": "our DFT code", "energy_above_hull_meV_per_atom": 235, "magnetic_order": "ferrimagnetic"}, "notes_on_the_results": {"notes": ["Within 1.5 eV of the Fermi level the density of states, per eV and atom and averaged over about 0.1 eV, is highest (2.11) at −1.15 eV. It stays above half of that from −1.33 to −0.83 eV. Within 1.5 eV of the Fermi level it is lowest (0.14) at −0.20 eV."]}, "run_times": {"this_property": ["Our DFT code, r²SCAN single point with density of states (4 atoms, 11×11×11 k-mesh, 19×19×19 k-mesh for the density of states, spin-polarised): 84 s on 4 vCPUs (Intel Xeon)."]}}